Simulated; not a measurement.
{"formula": "C4H8BNaO4", "space_group": "C2/c", "property": "phonon spectrum", "method": {"name": "harmonic phonons by finite displacements in r²SCAN+rVV10", "program": "The DFT code for the forces and phonopy 4.13 for the interpolation, with our own scripts for the force constants and sums", "known_error": "In our tests of r²SCAN on insulators without moments, the highest optical frequency at Γ, without any longitudinal shift, was typically 1.3% from the measured one (91 crystals) and the entropy at 298 K 1.2% (62), with nine in ten within about 6 and 4%, but one soft polar mode was 30% too low."}, "notes": ["The force constants are from frozen waves at 6 distinct wavevectors, on a superlattice that is at least 11 Å across.", "The LO–TO splitting is from Born charges and ε∞ found by perturbation theory with r²SCAN.", "The sums over the modes are given whether or not the crystal survives to each temperature, and leave out anharmonicity and thermal expansion.", "An instability between the calculated wavevectors could be missed, as could a weak one to a uniform strain.", "The Debye temperature is that of a Debye spectrum with the same mean frequency, and can lie far from the usual one, which rests on the sound waves.", "The dispersion's lines are in the reciprocal axes of the conventional cell, and run from Γ up to the wave that doubles the primitive cell. A point with * is interpolated, which is least sure for the lowest branches, and can make a real mode imaginary. At ζ = 0 the longitudinal modes have their shift for that direction. Only the lowest and the highest modes are listed, and … stands for the rest.", "Wavevectors q are in the reciprocal axes of the conventional cell. After ≡ comes the shortest equivalent one.", "The remaining notes are on the crystal's structure and ground state.", "The gap in r²SCAN+rVV10 is typically 20 to 30% too narrow, by our tests."], "caution": "Some of these results are doubtful; see the notes after them.", "structure": {"cell": {"a": 7.892, "b": 14.244, "c": 5.694, "beta": 104.48}, "sites": [["Na", "4e", 0, 0.0821, 0.25], ["H", "8f", 0.1009, 0.4041, 0.9444], ["H", "8f", 0.1439, 0.3209, 0.4002], ["H", "8f", 0.1512, 0.4722, 0.215], ["H", "8f", 0.1975, 0.2621, 0.1554], ["B", "4e", 0, 0.8806, 0.25], ["C", "8f", 0.1964, 0.4145, 0.1186], ["C", "8f", 0.2254, 0.3247, 0.2712], ["O", "8f", 0.0954, 0.1719, 0.603], ["O", "8f", 0.1366, 0.0633, 0.9192]], "relaxed_in": "r²SCAN+rVV10", "starting_structure": "a measured one from the Crystallography Open Database"}, "values": {"has_imaginary_modes": null, "highest_frequency_cm-1": 3079, "optical_frequencies_at_gamma_cm-1": [47, 56, 82, 93, 107, 113, 120, 124, 125, 129, 131, 152, 157, 157, 173, 180, 188, 197, 220, 224, 232, 265, 274, 316, 329, 416, 417, 451, 458, 476, 480, 649, 650, 650, 655, 696, 696, 762, 763, 863, 868, 870, 876, 930, 939, 942, 951, 953, 959, 967, 970, 1031, 1035, 1062, 1065, 1067, 1073, 1077, 1089, 1107, 1109, 1140, 1140, 1144, 1151, 1240, 1243, 1244, 1246, 1258, 1263, 1264, 1274, 1368, 1368, 1369, 1372, 1379, 1382, 1383, 1385, 1490, 1495, 1495, 1497, 1499, 1503, 1521, 1525, 2982, 2985, 2986, 2987, 2987, 2989, 2991, 2995, 3028, 3028, 3029, 3036, 3069, 3071, 3076, 3079], "frequencies_at_zone_boundary_cm-1": {"q = (1/2, 1/2, 0)": [22, 41, 54, 67, 70, 72, 93, 102, 114, 119, 120, 121, 126, 143, 150, 156, 159, 168, 185, 189, 199, 225, 230, 230, 266, 272, 317, 329, 411, 414, 455, 459, 474, 478, 648, 650, 652, 654, 697, 698, 761, 761, 865, 869, 870, 873, 932, 940, 947, 950, 953, 953, 971, 974, 1037, 1044, 1059, 1062, 1071, 1079, 1094, 1095, 1115, 1134, 1141, 1145, 1150, 1153, 1240, 1244, 1245, 1245, 1259, 1260, 1269, 1272, 1368, 1368, 1370, 1373, 1379, 1379, 1384, 1385, 1490, 1495, 1496, 1497, 1498, 1505, 1523, 1524, 2983, 2984, 2987, 2987, 2988, 2991, 2992, 2995, 3028, 3029, 3029, 3036, 3070, 3070, 3078, 3078], "q = (1, 0, 0) ≡ (0, 1, 0)": [32, 37, 58, 59, 59, 73, 92, 101, 106, 108, 119, 121, 138, 139, 151, 155, 156, 160, 180, 197, 204, 212, 237, 244, 267, 271, 316, 329, 414, 420, 453, 455, 476, 480, 648, 650, 652, 655, 696, 697, 763, 763, 865, 866, 871, 875, 936, 946, 948, 953, 962, 963, 967, 970, 1031, 1035, 1057, 1062, 1069, 1070, 1076, 1098, 1106, 1118, 1142, 1144, 1145, 1148, 1241, 1242, 1244, 1246, 1256, 1266, 1268, 1271, 1366, 1370, 1370, 1371, 1379, 1383, 1383, 1384, 1490, 1493, 1495, 1498, 1499, 1506, 1520, 1526, 2982, 2986, 2987, 2987, 2989, 2990, 2990, 2995, 3028, 3028, 3030, 3036, 3069, 3071, 3077, 3079], "q = (1, 0, 1/2) ≡ (0, 1, 1/2)": [44, 44, 58, 58, 75, 75, 106, 106, 111, 111, 117, 117, 144, 144, 159, 159, 174, 174, 177, 177, 213, 213, 232, 232, 251, 251, 326, 326, 418, 418, 453, 453, 481, 481, 648, 648, 654, 654, 697, 697, 763, 763, 866, 866, 872, 872, 935, 935, 946, 946, 953, 953, 981, 981, 1036, 1036, 1063, 1063, 1073, 1073, 1080, 1080, 1107, 1107, 1143, 1143, 1146, 1146, 1241, 1241, 1245, 1245, 1260, 1260, 1268, 1268, 1369, 1369, 1370, 1370, 1381, 1381, 1383, 1383, 1492, 1492, 1501, 1501, 1506, 1506, 1519, 1519, 2982, 2982, 2987, 2987, 2989, 2989, 2993, 2993, 3028, 3028, 3033, 3033, 3070, 3070, 3078, 3078], "q = (1/2, 1/2, 1/2)": [44, 52, 54, 73, 83, 84, 98, 100, 102, 111, 120, 128, 137, 146, 160, 171, 172, 176, 182, 187, 204, 215, 222, 240, 246, 248, 326, 327, 413, 415, 455, 457, 477, 479, 648, 649, 651, 654, 697, 697, 760, 761, 866, 866, 872, 874, 932, 939, 943, 945, 953, 953, 975, 983, 1038, 1042, 1062, 1064, 1071, 1076, 1093, 1098, 1098, 1103, 1141, 1142, 1147, 1148, 1240, 1242, 1245, 1245, 1260, 1260, 1269, 1269, 1367, 1368, 1371, 1371, 1379, 1381, 1384, 1386, 1493, 1493, 1497, 1502, 1503, 1509, 1517, 1521, 2981, 2983, 2988, 2988, 2989, 2989, 2992, 2992, 3029, 3029, 3033, 3033, 3070, 3071, 3078, 3078], "q = (0, 0, 1/2)": [45, 45, 69, 69, 77, 77, 100, 100, 106, 106, 113, 113, 148, 148, 161, 161, 173, 173, 187, 187, 202, 202, 234, 234, 248, 248, 328, 328, 418, 418, 454, 454, 480, 480, 649, 649, 653, 653, 697, 697, 763, 763, 866, 866, 872, 872, 939, 939, 945, 945, 952, 952, 984, 984, 1036, 1036, 1060, 1060, 1077, 1077, 1081, 1081, 1103, 1103, 1141, 1141, 1148, 1148, 1242, 1242, 1244, 1244, 1260, 1260, 1269, 1269, 1368, 1368, 1370, 1370, 1382, 1382, 1384, 1384, 1493, 1493, 1501, 1501, 1503, 1503, 1519, 1519, 2982, 2982, 2987, 2987, 2989, 2989, 2993, 2993, 3029, 3029, 3034, 3034, 3070, 3070, 3078, 3078]}, "dispersion_cm-1": {"(ζ, 0, 0)": {"ζ = 0": [0, 0, 0, 49, 56, 82, 93, 107, 113, 120, 124, 125, 129, 131, 152, 157, 157, "…", 3036, 3070, 3071, 3076, 3079], "ζ = 1/2*": [39, 41, 52, 54, 66, 73, 100, 101, 116, 119, 119, 121, 123, 140, 153, "…", 3036, 3070, 3070, 3078, 3078], "ζ = 1": [32, 37, 58, 59, 59, 73, 92, 101, 106, 108, 119, 121, 138, 139, 151, "…", 3036, 3069, 3071, 3077, 3079]}, "(0, ζ, 0)": {"ζ = 0": [0, 0, 0, 47, 56, 87, 93, 107, 113, 120, 124, 125, 129, 132, 152, 157, 157, "…", 3037, 3069, 3071, 3077, 3079], "ζ = 1/2*": [19, 34, 35, 44, 65, 82, 87, 106, 111, 119, 121, 122, 132, 132, 153, "…", 3036, 3069, 3071, 3077, 3079], "ζ = 1": [32, 37, 58, 59, 59, 73, 92, 101, 106, 108, 119, 121, 138, 139, 151, "…", 3036, 3069, 3071, 3077, 3079]}, "(0, 0, ζ)": {"ζ = 0": [0, 0, 0, 48, 56, 82, 93, 107, 113, 120, 124, 125, 129, 131, 152, 157, 157, "…", 3036, 3070, 3071, 3076, 3079], "ζ = 1/4*": [26, 30, 49, 65, 68, 73, 104, 107, 107, 109, 119, 122, 136, 136, 155, "…", 3035, 3070, 3071, 3077, 3078], "ζ = 1/2": [45, 45, 69, 69, 77, 77, 100, 100, 106, 106, 113, 113, 148, 148, 161, 161, 173, 173, 187, 187, 202, 202, 234, 234, 248, 248, 328, 328, 418, 418, "…", 2993, 2993, 3029, 3029, 3034, 3034, 3070, 3070, 3078, 3078]}}, "density_of_states": {"bin_width_cm-1": 200, "percent_of_modes": [19, 7, 6, 7, 11, 13, 15, 7, 0, 0, 0, 0, 0, 0, 7, 7]}, "mean_frequency_cm-1": 1115, "mean_frequency_by_element_cm-1": {"Na": 191, "H": 1696, "B": 869, "C": 812, "O": 547}, "debye_temperature_of_the_mean_frequency_K": 2139, "widest_gap_cm-1": 1455, "branch_groups": [{"branches": 26, "range_cm-1": [0, 288], "kinetic_energy_percent": {"C": 30, "O": 29, "Na": 22, "H": 16}}, {"branches": 2, "range_cm-1": [316, 329], "kinetic_energy_percent": {"O": 85}}, {"branches": 2, "range_cm-1": [411, 420], "kinetic_energy_percent": {"C": 47, "O": 46}}, {"branches": 2, "range_cm-1": [451, 460], "kinetic_energy_percent": {"O": 72, "C": 15}}, {"branches": 2, "range_cm-1": [474, 481], "kinetic_energy_percent": {"O": 82}}, {"branches": 4, "range_cm-1": [648, 655], "kinetic_energy_percent": {"C": 35, "H": 33, "O": 28}}, {"branches": 2, "range_cm-1": [696, 699], "kinetic_energy_percent": {"O": 92}}, {"branches": 2, "range_cm-1": [760, 764], "kinetic_energy_percent": {"O": 94}}, {"branches": 4, "range_cm-1": [863, 876], "kinetic_energy_percent": {"H": 56, "C": 18, "O": 16, "B": 10}}, {"branches": 8, "range_cm-1": [929, 998], "kinetic_energy_percent": {"B": 32, "C": 32, "H": 21, "O": 16}}, {"branches": 2, "range_cm-1": [1031, 1045], "kinetic_energy_percent": {"C": 51, "O": 24, "B": 19}}, {"branches": 12, "range_cm-1": [1057, 1178], "kinetic_energy_percent": {"C": 41, "O": 25, "H": 22, "B": 11}}, {"branches": 4, "range_cm-1": [1239, 1246], "kinetic_energy_percent": {"H": 88}}, {"branches": 4, "range_cm-1": [1256, 1274], "kinetic_energy_percent": {"H": 89}}, {"branches": 8, "range_cm-1": [1366, 1386], "kinetic_energy_percent": {"H": 76, "C": 20}}, {"branches": 6, "range_cm-1": [1490, 1509], "kinetic_energy_percent": {"H": 92}}, {"branches": 2, "range_cm-1": [1517, 1526], "kinetic_energy_percent": {"H": 92}}, {"branches": 8, "range_cm-1": [2981, 2995], "kinetic_energy_percent": {"H": 94}}, {"branches": 4, "range_cm-1": [3028, 3037], "kinetic_energy_percent": {"H": 90}}, {"branches": 4, "range_cm-1": [3069, 3079], "kinetic_energy_percent": {"H": 91}}], "zero_point_energy_meV_per_atom": 207.3, "vibrational_free_energy_meV_per_atom": {"50 K": 207, "100 K": 206, "200 K": 200, "298 K": 191, "600 K": 143, "1000 K": 44}, "vibrational_entropy_J_per_K_mol_atoms": {"50 K": 1.3, "100 K": 3.6, "200 K": 7.5, "298 K": 10.7, "600 K": 19.3, "1000 K": 28.2}, "isochoric_heat_capacity_J_per_K_mol_atoms": {"50 K": 2.2, "100 K": 4.4, "200 K": 6.9, "298 K": 9.3, "600 K": 15.4, "1000 K": 19.5}, "isochoric_specific_heat_at_298_K_J_per_g_K": 1.09, "mean_on_site_force_constant_N_per_m": {"Na": 57, "H": 225, "B": 544, "C": 799, "O": 407}, "rms_displacement_along_one_axis_at_298_K_Å": null, "rms_displacement_along_one_axis_at_0_K_Å": null, "rms_displacement_by_axis_at_298_K_Å": null}, "ground_state": {"method": "r²SCAN+rVV10", "program": "dft", "energy_above_hull_meV_per_atom": 188, "magnetic_order": "none"}, "notes_on_the_results": {"notes": ["The mode of 22 cm⁻¹ at q = (1/2, 1/2, 0) is within the calculation's noise of zero, and so might be imaginary.", "The optical frequencies at Γ are without the shift of the longitudinal modes, which takes none above the highest.", "The zone's boundary is listed only where a wave doubles the cell. The softest mode there has 39% of its kinetic energy on O, 32% on C and 16% on Na. H moves furthest.", "A mode at Γ or on the zone's boundary is too soft, beside the calculation's noise, to be sure of its frequency or that it's real, so the displacements are unsettled and may be far off, and the sums at 50 to 200 K are less sure than the rest."]}, "run_times": {"this_property": ["r²SCAN+rVV10 single point, 250 runs: from 6 s (36 atoms, 48 k-points) to 29 s (72 atoms, 24 k-points) on 16 vCPUs, summing to 66 min.", "r²SCAN DFPT permittivity and Born charges with their ground state (36 atoms, 36 k-points, further k-points of its own for the field's response): 17 s on 16 vCPUs (AMD EPYC).", "phonopy, phonon spectrum and thermal properties from given force constants (36 atoms): 29 s on 4 vCPUs (AMD EPYC).", "phonopy, phonon density of states from given force constants (36 atoms): 12 s on 4 vCPUs (AMD EPYC).", "phonopy, phonon dispersion from given force constants (36 atoms): 2 s on 4 vCPUs (AMD EPYC).", "Together these used 18 vCPU-hours."]}}